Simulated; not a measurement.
{"formula": "Tl3Br2Cl", "space_group": "Immm", "property": "orbital make-up of the electronic states", "method": {"name": "r²SCAN+rVV10, with Löwdin's projections of the states", "program": "our DFT code", "known_error": "In our tests on 61 crystals, our DFT code and VASP agreed within 0.05 eV on a centre and 1 point on a share nine times in ten, but another choice of orbitals often changes a share by 10 to 60% of itself, and typically moves a centre by 0.1 eV, or by 0.3 for an early metal's d and 0.7 for a metal's p."}, "notes": ["Our DFT code projects the states on free atoms' orbitals, made orthogonal by Löwdin's method, and our own script averages over energy, so counts and shares are approximate.", "A shell's centre is the mean energy of the middle 80% of its filled states, over all its element's atoms, and its marks are the means around their 10% and 90% points. Its count includes its share of the bonds, so a formally empty shell has one too.", "Energies are from the valence-band top, and states are counted down to −17 eV. A shell may have gaps between its marks, so its centre is a mean and needn't be a level. Weight in a distant band can pull a mark far out, and the centre too.", "The shares of the highest filled and the lowest empty state are means over any states that are degenerate with them. Those within 0.3 eV can differ, since a flatter band nearby can outweigh that state.", "The rest of the states lies in shells that aren't named, such as most elements' outer s, or in no orbital, as between the atoms.", "These states are calculated without spin–orbit coupling, which would split Br 4p and Tl 6p.", "The remaining notes are on the crystal's structure and ground state.", "Without spin–orbit coupling, the gap in r²SCAN+rVV10 of a halide of Tl or Pb is typically about 10% too narrow.", "With spin–orbit coupling a gap in r²SCAN+rVV10 is usually too narrow, so it needn't be nearer the real one than the gap without."], "structure": {"cell": {"a": 4.619, "b": 6.529, "c": 13.801}, "sites": [["Tl", "2a", 0, 0, 0], ["Tl", "4i", 0, 0, 0.3418], ["Br", "4j", 0.5, 0, 0.1701], ["Cl", "2d", 0.5, 0, 0.5]], "relaxed_in": "r²SCAN+rVV10", "starting_structure": "a calculated one from the Alexandria database"}, "values": {"filled_shells": {"Tl 6s": {"electrons_per_atom": 1.9, "centre_eV": -3.86, "lower_mark_eV": -5.2, "upper_mark_eV": -0.7}, "Tl 6p": {"electrons_per_atom": 0.8, "centre_eV": null, "lower_mark_eV": null, "upper_mark_eV": -1.5}, "Br 4p": {"electrons_per_atom": 5.4, "centre_eV": -2.04, "lower_mark_eV": -4.0, "upper_mark_eV": -0.8}, "Cl 3p": {"electrons_per_atom": 5.4, "centre_eV": -2.4, "lower_mark_eV": -4.1, "upper_mark_eV": -1.2}}, "shares_within_0.3_eV_of_the_valence_band_top_percent": {"Br 4p": 45, "Tl 6s": 36, "Cl 3p": 16, "Tl 6p": 3, "the rest": 1}, "shares_within_0.3_eV_of_the_conduction_band_bottom_percent": {"Tl 6p": 82, "Br 4p": 2, "Tl 6s": 1, "Cl 3p": 1, "the rest": 14}, "shares_of_the_highest_filled_state_percent": {"Br 4p": 44, "Tl 6s": 37, "Cl 3p": 18}, "shares_of_the_lowest_empty_state_percent": {"Tl 6p": 84, "the rest": 15}}, "ground_state": {"method": "r²SCAN+rVV10", "program": "our DFT code", "energy_above_hull_meV_per_atom": 38, "magnetic_order": "none"}, "notes_on_the_results": {"notes": ["Part of Tl 6p lies far down, among the s bands, which pull its lower mark down to −14.5 eV, and can pull its centre too, which comes out at −4.40 eV, so neither is given as a value."]}, "run_times": {"this_property": ["Our DFT code, r²SCAN+rVV10 single point with density of states (6 atoms, 6×6×6 k-mesh, 13×13×13 k-mesh for the density of states): 12 s on 16 vCPUs (AMD EPYC)."]}}